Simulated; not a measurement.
{"formula": "Ta2Pd3Se8", "space_group": "Pbam", "property": "point defect", "of": {"defect": "W on Ta's site"}, "method": {"name": "HSE06 supercell at one k-point, with the atoms held where r²SCAN left them after a search in PBEsol, and corrected for its size", "program": "VASP 6.6.1, with our DFT code for the band gap and the permittivities, and pydefect 0.10.1 for the correction"}, "notes": ["Charges from +1 to −1 were calculated, in a supercell of 78 atoms whose images lie 10.7 Å apart. There, at one mean-value k-point, away from Γ, VASP relaxed ten defect structures with PBEsol, and then, with r²SCAN, the best at each charge that the defect held. A relaxation stops, often at its first step in the second functional, once it is predicted to gain under 4 meV more in the first or 8 meV in the second, and that gain is counted. One that runs out of steps may have up to 50 meV left. The size correction (after Kumagai and Oba) uses a static permittivity of 11.5 to 17.7 by axis.", "Only the nearest neighbours are listed, so longer bonds may be left out."], "values": {"host_band_gap_eV": 1.24, "stable_charges": [1, 0], "transition_levels": [{"charges": "+1/0", "above_valence_band_eV": 0.91, "below_conduction_band_eV": 0.33}]}, "structure": {"cell": {"a": 11.053, "b": 15.456, "c": 3.583}, "sites": [["Pd", "2a", 0, 0, 0], ["Pd", "4g", 0.1406, 0.2782, 0], ["Ta", "4h", 0.2007, 0.8769, 0.5], ["Se", "4g", 0.0322, 0.8434, 0], ["Se", "4g", 0.2223, 0.9996, 0], ["Se", "4h", 0.0679, 0.3759, 0.5], ["Se", "4h", 0.2334, 0.7134, 0.5]], "relaxed_in": "r²SCAN", "starting_structure": "a calculated one from the Materials Project"}, "ground_state": {"method": "r²SCAN", "program": "our DFT code", "energy_above_hull_meV_per_atom": 0, "magnetic_order": "none"}, "notes_on_the_results": {"notes": ["VASP then ran HSE06 on two of the defect's structures and on the perfect cell, with the atoms held. Those are the states that were stable in r²SCAN or might become so, with any other spin that lay lowest in PBEsol but that neither of the two could hold, and the hybrid hasn't tested any other charge. The valence-band top is the perfect cell's highest level, moved by r²SCAN's step from its k-point to the true top, and the gap of 1.2 eV is HSE06's by our DFT code. These values leave out spin–orbit coupling, which narrows the ground state's gap by 0.02 eV.", "As the Fermi level rises through the gap, the defect's charge goes from +1 to 0. (+1/0) lies 0.91 eV above the valence-band top and 0.33 eV below the conduction-band bottom. No negative state was found to be stable in the gap.", "Counting from the valence-band top, the study from r²SCAN's energies, in the same gap, has (+1/0) at 0.99 eV.", "At a charge of +1, it has 6 Se at 2.50 to 2.59 Å and 2 Pd at 2.92 Å, where Ta had 6 Se at 2.55 to 2.64 Å and 2 Pd at 2.93 Å. At a charge of 0, with one unpaired electron and 69% of the atoms' spin on one W, it has 6 Se at 2.52 to 2.58 Å and 2 Pd at 2.95 Å, where Ta had 6 Se at 2.55 to 2.64 Å and 2 Pd at 2.93 Å.", "Where W has a partly filled d or f shell, its levels are less sure, since its structures and spins come from semilocal functionals, and a hybrid too can misplace such a shell. This method has missed carriers that trap themselves on low-spin Co in its oxides, so it may miss one on Pd here, and a level near a band edge may in truth be deeper. At a charge of −1 the extra electrons spread widely from each of the search's usual starting structures that settled in PBEsol, whose conduction band lies too low. So four distorted starting structures were relaxed again at a k-point where that band lies 0.41 eV higher. None gave a settled structure with those electrons localised in the gap. A DX centre isn't ruled out.", "The remaining notes are on the crystal's structure and ground state.", "At its size, the gap in r²SCAN is typically 20 to 40% too narrow, by our tests, and can be under half the real one."], "on_the_method": {"known_error": "Twenty donors' levels were 0.13 eV from measured ones on average, but the eight deeper than 0.1 eV were 0.3 off and the worst 1.2."}}, "run_times": {"this_property": ["Our DFT code, r²SCAN single point (26 atoms, 20 k-points): 28 s on 4 vCPUs (AMD EPYC).", "Our DFT code, HSE06 single point with band energies (26 atoms, 24 k-points, bands at 5 k-points): 6.0 min on 32 vCPUs (AMD EPYC).", "Our DFT code, HSE06 single point (26 atoms, 24 k-points): 4.1 min on 32 vCPUs (AMD EPYC).", "Our DFT code, r²SCAN single point with band energies (26 atoms, 32 k-points, bands at 4 k-points): 44 s on 4 vCPUs (AMD EPYC).", "Our DFT code, r²SCAN DFPT Γ-point phonons, permittivity and Born charges with their ground state (26 atoms, 40 k-points, 144-point k-mesh for the density and further k-points of its own for the field's response): 18 s on one H100 GPU.", "pydefect, finite-size charge corrections, 10 runs: 2 to 5 s each on 4 vCPUs, summing to 24 s.", "Its runs, timed or not, include those on the perfect crystal, and the semilocal search for the defect's structures."]}}